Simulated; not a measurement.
{"fragment": "SiH3SiH2SiH2", "formula": "Si3H7", "covered_by": "PF3*, 3 in the cell, or 2.6 a nm²", "face": "NiSi(111)", "about": "Part of a network of reactions for the thermal atomic layer deposition of NiSi on itself. The slab was cut from the crystal at rev-vdW-DF2's lattice (a = 5.156, b = 3.364, c = 5.600 Å), and is 8.2 Å thick, with its lowest 57% of atoms held and Ni and Si outermost. In rev-vdW-DF2 it had the lowest surface energy, by only 1 to 3%, of 39 endings of 9 low-index faces that aren't polar, each in its smallest cell, at chemical potentials midway between those of the film's equilibria with its two neighbouring solids. In rev-vdW-DF2's tests of this slab with Cl, CO and an adatom, a finer k-mesh than the energies' moved an energy of adsorption by up to 0.01 eV (0.8%), a wider cell (where the site was the same) by 0.009 eV (0.7%), and more held layers by 0.03 eV (2.3%), where the percentages are of those energies' mean size.", "method": "Plane-wave PAW DFT in our DFT code. rev-vdW-DF2 made the structures and vibrations, from starts that learned potentials proposed, and r²SCAN+rVV10, optB88-vdW and RPBE are single points on those structures. optB88-vdW is close kin to rev-vdW-DF2, so their agreement shows little. RPBE has no dispersion, so it binds large fragments too weakly, to the slab and to each other. A star marks what is adsorbed. Energies are electronic, with no zero-point energy unless they say so. PET-MAD ran with D3 dispersion. The slab is Ni42Si48, with its lowest 51 atoms held, in a cell of 1.16 nm² by 27.5 Å, with a dipole correction. Its k-mesh is 2×2 shifted for structures and 3×3 shifted for energies, which are extrapolated from a Gaussian smearing of 0.2 eV. Each energy had a search for lower electronic states. rev-vdW-DF2's also tested for a magnet, and the other methods have spin only where it found one. In a bond or a structure the slab's atoms are marked (s) and the layer's (l), and z is from the slab's highest atom under the layer alone. Atoms count as bonded within 1.22 times the sum of their covalent radii plus 0.1 Å, and hollows of different stacking aren't told apart. Wavenumbers are with the slab held still, so by the reduced mass the stretch of a bond to one of its atoms is too low, by up to about half where that atom is much the lighter. The layer is held still too, so the stretch of a heavy atom's bond to one of its light atoms can be several times too low. The layer's copies are spectators, and whatever the equation names is added to them. Every structure has that same count, which stay whole on the slab but are arranged anew, and its energy is taken against the layer alone, as its own search arranged it, which needn't be the lowest way. What is added can squeeze the spectators into the rest of a small cell, which can cost more than on a wide face at this coverage. Only a metal atom that is added, bare or in a complex, may bond to spectators, and not if one of its ligands is their like. Any other bond to one counts as another species, and so as another step. Whether such a layer would form, or last at a process's temperature, isn't tested here.", "the_layer_alone_in_rev-vdW-DF2": {"copies_by_their_bonds": {"P to 1 Ni": 3}}, "known_errors": ["Against 9 binding energies of H, O and small molecules on Ru, Rh and Ir, derived from measurements, the mean absolute error was 0.33 eV (29% of the mean size) in rev-vdW-DF2, 0.49 (43%) in r²SCAN+rVV10, 0.33 (29%) in optB88-vdW and 0.29 (25%) in RPBE. In rev-vdW-DF2, all of them were too strong. RPBE's error is mostly that of NH₃ and two alkanes, which it binds too weakly or not at all. In rev-vdW-DF2, 7 differences between them of over 0.2 eV (0.61 on average) were 25% off, and 100% had the right sign. So rev-vdW-DF2 missed our pass mark (0.2 eV and 25%, with differences under 50% off and 85% right in sign). Trends between faces are barely tested. No measured case had a halogen, a precursor or a large ligand, or was on Mo or a compound.", "That check is of clean faces. Among spectators only two values were checked, water's binding among O on Ru and CO's barrier to burning among O on Rh (with 0.44 of a layer, against the measured 0.5), and the mean absolute error was 0.18 eV (20% of the mean size) in rev-vdW-DF2, 0.33 (37%) in r²SCAN+rVV10, 0.18 (21%) in optB88-vdW and 0.27 (30%) in RPBE. These are too few for a pass.", "A lower arrangement may exist. A fragment that is no step's reactant has seldom had such a start.", "Of 161 random states and tops on covered faces, a search twice as long from another seed found one lower by over 0.1 eV for 29 (18%), by 1.12 eV at most, and only a higher one for 25. It found one for 1 of the 2 that had none.", "In 14 random cases with no spin in the narrower cells, VASP's r²SCAN+rVV10 gave the saddles' heights over their two ends within 0.008 eV of this program's on average (1.0% of their mean size), and 0.04 eV at worst."], "search": "The learned potential PET-MAD relaxed 62 starts, and then 32 changes to the lowest. Some were set aside, as it broke up (3 starts). Another learned potential relaxed the lowest again. DFT relaxed 5 of the proposed structures.", "reaction": "3 SiH4(g) → SiH3SiH2SiH2* + 2.5 H2(g)", "its_energy_eV": {"covered": {"rev-vdW-DF2": -0.83, "r²SCAN+rVV10": -0.92, "optB88-vdW": -0.9, "RPBE": 0.39, "range": "1.31 eV, 172% of their mean size (0.09 eV without RPBE)", "signs": "differ, but only by RPBE's"}, "clean": {"rev-vdW-DF2": -1.06, "r²SCAN+rVV10": -1.17, "optB88-vdW": -1.0, "RPBE": -0.12}}, "rise_from_the_clean_face_eV": {"rev-vdW-DF2": 0.22, "r²SCAN+rVV10": 0.25, "optB88-vdW": 0.1, "RPBE": 0.51, "range": "0.41 eV, 152% of their mean size (0.15 eV without RPBE)", "signs": "agree"}, "in_rev-vdW-DF2": {"bonded": "Si to 1 Si", "bonded_on_the_clean_face": "Si to 1 Ni and 1 Si; H to 1 Ni", "bonds_to_the_slab_Å": {"Si1–Si(s)": [2.38]}, "own_bonds_Å": {"Si1–H2": 1.5, "Si1–H3": 1.5, "Si1–Si4": 2.34, "Si4–H5": 1.5, "Si4–H6": 1.49, "Si4–Si7": 2.35, "Si7–H8": 1.49, "Si7–H9": 1.49, "Si7–H10": 1.49}, "bader_charge_e": 0.09, "bader_charges_e": {"Si1": 1.29, "Si4": 1.25, "Si7": 1.99}, "work_function_eV": {"the_layer_alone": 5.04, "with_it": 4.89}, "wavenumbers_cm-1": "47 53 89 92 110 124 153 269 355 387 404 448 481 510 618 651 689 735 846 883 891 915 919 2109 2126 2136 2148 2150 2162 2168", "to_the_nearest_spectators_Å": ["H5–P(l) 2.93", "Si4–F(l) 3.10", "Si1–P(l) 3.55"], "structure_Å": "Si1 0.00 0.00 2.35; H2 -1.14 -0.91 2.71; H3 1.11 -0.31 3.31; Si4 -0.53 2.23 2.84; H5 0.64 3.06 2.40; H6 -1.72 2.73 2.09; Si7 -0.77 2.50 5.16; H8 -1.79 1.56 5.70; H9 -1.18 3.90 5.47; H10 0.55 2.23 5.81; Si(s) 0.74 -0.46 0.14; P(l) 3.52 3.48 2.05; F(l) -3.34 0.98 3.16; P(l) 2.01 -2.91 2.02"}, "run_times": ["a search for a fragment's layers with the learned potential PET-MAD (126 atoms): 3,081 s on 16 vCPUs (AMD EPYC).", "anneals by molecular dynamics, and relaxations with a learned potential, and not DFT (102 atoms): 28 s on one shared H100.", "relaxations with a learned potential, and not DFT, 2 runs (102 to 112 atoms): 2 s each on one shared H100.", "rev-vdW-DF2 relaxation of a slab in our DFT code, 9 runs (102 to 112 atoms): 90 to 678 s each on 16 vCPUs (AMD EPYC, Intel Xeon).", "rev-vdW-DF2 single point on a slab in our DFT code, with a search for lower electronic states, 4 runs (102 to 112 atoms): 22 to 635 s each on 16 vCPUs (AMD EPYC, Intel Xeon).", "a search for a fragment's poses with the learned potential PET-MAD (100 atoms): 625 s on 16 vCPUs (AMD EPYC).", "a search for a fragment's poses among spectators with the learned potential PET-MAD (112 atoms): 614 s on 16 vCPUs (Intel Xeon).", "r²SCAN+rVV10 single point on a slab in our DFT code, with a search for lower electronic states, 2 runs (102 to 112 atoms): 384 to 429 s each on 16 vCPUs (Intel Xeon).", "optB88-vdW single point on a slab in our DFT code, with a search for lower electronic states, 2 runs (102 to 112 atoms): 69 to 190 s each on 16 vCPUs (AMD EPYC, Intel Xeon).", "RPBE single point on a slab in our DFT code, with a search for lower electronic states, 2 runs (102 to 112 atoms): 45 to 80 s each on 16 vCPUs (AMD EPYC, Intel Xeon).", "rev-vdW-DF2 force constants of an adsorbate by finite differences in our DFT code, 2 runs (112 atoms): 450 to 687 s each on 16 vCPUs (AMD EPYC, Intel Xeon)."]}